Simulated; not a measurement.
{"formula": "K4Si(P2S6)2", "space_group": "C2/c", "property": "relaxed structure and formation energy", "method": {"name": "r²SCAN+rVV10", "program": "dft"}, "notes": ["A learned potential took the relaxation's first steps, and DFT finished it. No distortion of lower symmetry was looked for, except any that an order of spins or orbitals brings, so the crystal may be unstable against one.", "The hull is built from a list of measured and predicted phases of these elements, in the same method. Most of those were relaxed by a learned potential and then loosely by DFT, which in a few left the potential's cell as it was.", "A label such as K1 counts that element's sites, in the structure's order.", "Our list of phases has no other structure of this formula, so none was compared.", "The gap in r²SCAN+rVV10 is typically 20 to 30% too narrow, by our tests."], "structure": {"cell": {"a": 12.058, "b": 7.725, "c": 23.113, "beta": 100.18}, "sites": [["K", "8f", 0.1004, 0.0853, 0.1866], ["K", "8f", 0.1842, 0.4782, 0.5446], ["Si", "4e", 0, 0.537, 0.25], ["P", "8f", 0.0958, 0.2838, 0.874], ["P", "8f", 0.148, 0.437, 0.3837], ["S", "8f", 0.0405, 0.2985, 0.4194], ["S", "8f", 0.0655, 0.3289, 0.6827], ["S", "8f", 0.0752, 0.2051, 0.9519], ["S", "8f", 0.1392, 0.379, 0.2901], ["S", "8f", 0.1919, 0.1457, 0.8296], ["S", "8f", 0.1923, 0.07, 0.5783]], "relaxed_in": "r²SCAN+rVV10", "before_relaxation": {"source": "a guess, made by putting other elements into another crystal's structure, and relaxing or resizing it with learned potentials", "space_group": "C2/c", "cell": {"a": 12.395, "b": 7.975, "c": 23.391, "beta": 100.68}, "sites": [["K", "8f", 0.1035, 0.0815, 0.1833], ["K", "8f", 0.1874, 0.483, 0.5439], ["Si", "4e", 0, 0.5337, 0.25], ["P", "8f", 0.0972, 0.2917, 0.8731], ["P", "8f", 0.1449, 0.4348, 0.3826], ["S", "8f", 0.038, 0.3064, 0.4176], ["S", "8f", 0.0606, 0.3302, 0.6837], ["S", "8f", 0.0739, 0.2128, 0.9492], ["S", "8f", 0.1354, 0.3787, 0.2898], ["S", "8f", 0.1944, 0.1626, 0.8306], ["S", "8f", 0.1993, 0.0795, 0.5797]]}}, "values": {"formation_energy_eV_per_atom": -0.841, "energy_above_hull_meV_per_atom": 0, "cohesive_energy_eV_per_atom": 3.68, "band_gap_eV": 2.71, "gap_is_direct": false, "least_direct_gap_eV": 2.73, "density_g_per_cm3": 2.17, "volume_Å3_per_atom": 25.22, "magnetic_order": "none", "dimensions_of_bonding": 3, "is_polar": false, "nearest_neighbours_Å": {"P–S": 1.96, "Si–S": 2.13, "K–S": 3.15}, "neighbours": {"K1": "9 S at 3.15 to 3.91 Å [1 more S at 4.17 Å]", "K2": "10 S at 3.25 to 3.91 Å [1 more S at 4.64 Å]", "Si": "4 S (2 at 2.13 and 2 at 2.15 Å) [SiS₄ tetrahedron, angles 103 to 122°]", "P1 and P2": "3 S at 1.96 to 2.19 Å and 1 P at 2.25 Å", "S1": "1 P at 1.97 Å and 4 K (3 at 3.18 to 3.44 and 1 at 3.91 Å)", "S2": "1 Si at 2.13 Å, 1 P at 2.17 Å (Si–S–P 96°) and 2 K at 3.23 and 3.90 Å", "S3": "1 P at 1.96 Å and 3 K (1 at 3.36, 1 at 3.38 and 1 at 3.79 Å)", "S4": "1 Si at 2.15 Å, 1 P at 2.19 Å (Si–S–P 102°) and 3 K (1 at 3.27, 1 at 3.48 and 1 at 3.79 Å)", "S5": "1 P at 1.99 Å and 4 K (2 at 3.29 to 3.33 and 2 at 3.74 to 3.91 Å)", "S6": "1 P at 1.97 Å and 3 K (1 at 3.15, 1 at 3.25 and 1 at 3.45 Å)"}, "shortest_distances_of_other_pairs_Å": {"K–P": 3.68}, "lowest_mixture_of_other_formulas": [{"formula": "K2P2S6", "space_group": "Immm", "share_of_atoms": 0.762, "formation_energy_eV_per_atom": -0.796, "structure_is_from": "the Materials Project"}, {"formula": "K2Si2S5", "space_group": "C2/c", "share_of_atoms": 0.171, "formation_energy_eV_per_atom": -1.167, "structure_is_from": "OQMD"}, {"formula": "P", "share_of_atoms": 0.038}, {"formula": "SiS2", "space_group": "P2_1/c", "share_of_atoms": 0.029, "formation_energy_eV_per_atom": -0.753, "structure_is_from": "the Materials Project"}], "energy_above_that_mixture_meV_per_atom": -13}, "notes_on_the_results": {"notes": ["Through its 4 S, Si shares corners with 4 P. Through its 3 S, each P shares a corner with 1 Si. That count leaves out K.", "The formation energy is relative to bcc K, diamond Si, black P (measured enthalpies usually start from red P or else from white P, which lies higher) and orthorhombic S₈.", "The SiS₂ in the mixture lies 7 meV per atom below a measured form, which is in space group Ibam (COD 1010272).", "The relaxed crystal is itself among the listed phases, one built by analogy with a form of K₄GeP₄S₁₂.", "No moments survive from a start with parallel spins.", "The band gap is indirect, from a point near k = (0.38, 0, −0.56) to Γ. At their nearest, the two edges' k-points lie 0.23 Å⁻¹ apart. The least direct gap lies at Γ. Here k is in the reciprocal axes of the conventional cell."], "on_the_method": {"known_error": "On compounds with a large volume per atom in our tests, it missed measured formation enthalpies by 0.06 eV per atom and volumes by 1.7% on average. Its competing phases and elements may have used any of our builds. Put on one zero, their energies agreed within 0.13 meV per atom in nine of ten, but about one magnetic run in fifty ended in another state."}}, "run_times": {"relaxation_and_ground_state": ["The learned potential PET-MAD, first guess at the structure, which DFT may not use (42 atoms): 18 s on 4 vCPUs (AMD EPYC).", "r²SCAN+rVV10 single point, 2 runs (42 atoms): 24 s (36 k-points) and 27 s (12 k-points, spin-polarised) on 16 vCPUs (Intel Xeon).", "r²SCAN+rVV10 relaxation (42 atoms, 12 k-points, 8 steps): 44 s on 16 vCPUs (Intel Xeon).", "r²SCAN+rVV10 single point with band energies, 3 runs (42 atoms, 12 k-points): from 27 s to 45 s (both of those: bands at 15 k-points) on 16 vCPUs (Intel Xeon), summing to 1.9 min.", "Together these used 57 vCPU-minutes."]}}